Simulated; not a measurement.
{"formula": "Y4RhBr5", "space_group": "C2/m", "property": "Bader charges", "method": {"name": "r²SCAN+rVV10, with Bader's analysis of the density", "program": "our DFT code", "known_error": "In our tests on over 100 crystals, our DFT code's and VASP's mean charges of an element differed by 0.01 e in the median, and by about 0.3 e at most, in perchlorates, where our DFT code's match a calculation with all the electrons."}, "notes": ["Sites are numbered by element in the order of the structure's list, and are given only where an element's atoms differ by 0.05 e or more.", "A Bader charge is not an oxidation state: in a salt it's usually smaller, and in an alloy it also counts how the atoms share the space.", "Our own script averages the atoms' charges, and gives any maximum of the density on a bond between two like atoms of a non-metal or metalloid to those atoms.", "Electrons between the atoms, as in an electride, count as an atom's unless the density has a maximum there.", "The remaining notes are on the crystal's structure and ground state.", "Without a U, r²SCAN+rVV10 can turn an insulating oxide or halide with moments into a metal.", "r²SCAN+rVV10 can give a metal moments that are too large, or that the real one lacks, and can choose the wrong order."], "caution": "The crystal's structure or ground state is in some doubt; see the notes after the results.", "structure": {"cell": {"a": 18.203, "b": 3.95, "c": 8.399, "beta": 104.1}, "sites": [["Y", "4i", 0.1502, 0, 0.0834], ["Y", "4i", 0.4978, 0, 0.7789], ["Rh", "2a", 0, 0, 0], ["Br", "2c", 0, 0, 0.5], ["Br", "4i", 0.3236, 0, 0.162], ["Br", "4i", 0.3274, 0, 0.656]], "relaxed_in": "r²SCAN+rVV10", "starting_structure": "a calculated one from the Alexandria database"}, "values": {"mean_charges_e": {"Y": 1.71, "Rh": -2.86, "Br": -0.8}, "charges_of_unlike_sites_e": {"Y1": 1.74, "Y2": 1.69, "Br1": -0.84, "Br2": -0.81, "Br3": -0.77}, "mean_basin_volumes_Å3": {"Y": 16.7, "Rh": 35.9, "Br": 37.6}}, "ground_state": {"method": "r²SCAN+rVV10", "program": "our DFT code", "energy_above_hull_meV_per_atom": 16, "magnetic_order": "ferromagnetic", "kind_of_order_is_decided_in_this_method": false}, "notes_on_the_results": {"notes": ["The remaining notes are on the crystal's structure and ground state.", "The magnetic order is undecided, since the lowest states are too close to rank with confidence."]}, "run_times": {"this_property": ["Our DFT code, r²SCAN+rVV10 single point with Bader charges (10 atoms, 360 k-points, spin-polarised): 2.4 min on 16 vCPUs (Intel Xeon)."]}}